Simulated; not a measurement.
{"formula": "Ho5Ga3", "space_group": "P6_3/mcm", "property": "phonon-limited electrical resistivity", "method": {"name": "An attempt at harmonic phonons and their coupling to each spin's electrons by linear response in PBEsol, without spin–orbit coupling", "program": "our DFT code", "known_error": "It leaves out magnons and disorder of the spins, and in our tests it gave 0.24 to 0.79 times the measured resistivities of seven magnets that are ordered at 300 K, and Fe's current a polarisation of 21%, against 77% measured in a film (arXiv:2412.20531), but no crystal in those tests has 4f moments."}, "notes": ["It's in PBEsol since we don't run r²SCAN's linear response on magnets.", "The remaining notes are on the crystal's structure and ground state.", "A real form can lie above another if it is made at high pressure or temperature. DFT can also misrank two forms, as r²SCAN puts rutile above anatase, and hcp Co above bcc.", "Ho is calculated as trivalent, with its 4f electrons held in the core, so their moment and levels are left out. Its PAW file is pslibrary's, regenerated with an added f projector that was set by agreement with VASP."], "caution": "The crystal's structure or ground state is in some doubt; see the notes after the results.", "values": {"resistivity_300K_microohm_cm": null}, "structure": {"cell": {"a": 8.529, "c": 6.503}, "sites": [["Ho", "4d", "1/3", "2/3", 0], ["Ho", "6g", 0.2539, 0, 0.25], ["Ga", "6g", 0.6064, 0, 0.25]], "relaxed_in": "r²SCAN", "starting_structure": "a calculated one from the Materials Project"}, "ground_state": {"method": "r²SCAN", "program": "our DFT code", "energy_above_hull_meV_per_atom": 33, "magnetic_order_without_4f_moments": "ferromagnetic", "kind_of_order_is_decided_in_this_method": false}, "notes_on_the_results": {"notes": ["No value is given. PBEsol loses its moments, so the response would be of another state than the ground state's. Either state may be the real one.", "The remaining notes are on the crystal's structure and ground state.", "Another structure of this formula, one from the Materials Project in space group P4/ncc, lies 23 meV per atom below the crystal.", "The magnetic order is undecided, since a rougher run with opposed spins, which are slight within the atomic spheres, ended near or below parallel spins and wasn't followed up. DFT often gives a metal weak moments, outside its 4f shells, that the real one lacks, so this one's may not be real. In the real crystal, ordered 4f spins can induce such weak moments, and set their order."]}, "run_times": {"this_property": ["Our DFT code, PBEsol single point, 2 runs (16 atoms): 36 s (36 k-points, spin-polarised) and 40 s (288 k-points) on 4 vCPUs (Intel Xeon).", "Our DFT code, PBEsol single point (16 atoms, 288 k-points, spin-polarised): 30 s on 16 vCPUs (Intel Xeon).", "Our DFT code, PBEsol relaxation (16 atoms, 150 k-points, 8 steps): 42 s on 16 vCPUs (Intel Xeon).", "Together these used 24 vCPU-minutes."]}}